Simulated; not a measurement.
{"formula": "TaVRhPt", "space_group": "Pmmm", "property": "relaxed structure and formation energy", "method": {"name": "r²SCAN", "program": "dft", "known_error": "On magnetic metals in our tests, it missed measured formation enthalpies by 0.08 eV per atom and volumes by 2% on average. Its competing phases and elements may have used any of our builds. Put on one zero, their energies agreed within 0.13 meV per atom in nine of ten, but about one magnetic run in fifty ended in another state."}, "notes": ["A learned potential took the relaxation's first steps, and DFT finished it. No distortion of lower symmetry was looked for, except any that an order of spins or orbitals brings, so the crystal may be unstable against one.", "The values with spin–orbit coupling rest on a further run, with no atom moved and the spins started along c. All the others leave it out.", "The hull is built from a list of measured and predicted phases of these elements, in the same method. Most of those were relaxed by a learned potential and then loosely by DFT, which in a few left the potential's cell as it was.", "In our tests the cohesive energies of 22 transition metals missed by 0.4 eV per atom on average, and a compound carries its elements' errors in proportion.", "The states at the Fermi level are averaged over about 0.1 eV.", "The formation energy is relative to bcc Ta, bcc V, fcc Rh and fcc Pt.", "Our list of phases has no other structure of this formula, so none was compared.", "r²SCAN can give a metal moments that are too large, or that the real one lacks, and can choose the wrong order."], "structure": {"cell": {"a": 3.888, "b": 3.882, "c": 3.96}, "sites": [["Ta", "1a", 0, 0, 0], ["V", "1d", 0.5, 0, 0.5], ["Rh", "1f", 0.5, 0.5, 0], ["Pt", "1g", 0, 0.5, 0.5]], "relaxed_in": "r²SCAN", "before_relaxation": {"source": "a calculated one from the Alexandria database", "space_group": "Pmmm", "cell": {"a": 3.88, "b": 3.934, "c": 3.958}, "sites": [["Ta", "1a", 0, 0, 0], ["V", "1d", 0.5, 0, 0.5], ["Rh", "1f", 0.5, 0.5, 0], ["Pt", "1g", 0, 0.5, 0.5]]}}, "values": {"formation_energy_eV_per_atom": -0.609, "energy_above_hull_meV_per_atom": 10, "cohesive_energy_eV_per_atom": 6.55, "band_gap_eV": 0.0, "states_at_fermi_level_per_eV_per_atom": 0.56, "unenhanced_sommerfeld_coefficient_mJ_per_K2_per_mol_of_atoms": 1.32, "density_g_per_cm3": 14.72, "volume_Å3_per_atom": 14.94, "magnetic_order": "antiferromagnetic", "kind_of_order_is_decided_in_this_method": true, "net_moment_μB_per_formula_unit": 0.0, "formation_energy_with_spin_orbit_eV_per_atom": -0.612, "band_gap_with_spin_orbit_eV": 0.0, "states_at_fermi_level_with_spin_orbit_per_eV_per_atom": 0.55, "dimensions_of_bonding": 3, "is_polar": false, "nearest_neighbours_Å": {"Ta–Rh": 2.75, "V–Pt": 2.75}, "neighbours": {"Ta": "4 Rh at 2.75 Å, 4 Pt at 2.77 Å and 4 V at 2.77 Å [cuboctahedron]", "V": "4 Pt at 2.75 Å, 4 Rh at 2.77 Å and 4 Ta at 2.77 Å [cuboctahedron]", "Rh": "4 Ta at 2.75 Å, 4 V at 2.77 Å and 4 Pt at 2.77 Å [cuboctahedron]", "Pt": "4 V at 2.75 Å, 4 Ta at 2.77 Å and 4 Rh at 2.77 Å [cuboctahedron]"}, "shortest_distances_of_other_pairs_Å": {"Ta–Ta": 3.88, "V–V": 3.88, "Rh–Rh": 3.88, "Pt–Pt": 3.88}, "lowest_mixture_of_other_formulas": [{"formula": "TaRh2", "space_group": "I4_1/amd", "share_of_atoms": 0.344, "formation_energy_eV_per_atom": -0.633, "structure_is_from": "our own calculations"}, {"formula": "V3Pt", "space_group": "Pm-3n", "share_of_atoms": 0.333, "formation_energy_eV_per_atom": -0.492, "structure_is_from": "the Materials Project"}, {"formula": "Ta4RhPt3", "space_group": "C2/m", "share_of_atoms": 0.167, "formation_energy_eV_per_atom": -0.663, "structure_is_by_analogy": true}, {"formula": "TaPt2", "space_group": "Cmcm", "share_of_atoms": 0.156, "formation_energy_eV_per_atom": -0.817, "structure_is_from": "the Materials Project"}], "energy_above_that_mixture_meV_per_atom": 10}, "run_times": {"relaxation_and_ground_state": ["The learned potential PET-OMat, first guess at the structure, which DFT may not use (4 atoms): 7 s on 4 vCPUs (AMD EPYC).", "r²SCAN single point, 19 runs: from 7 s (4 atoms, 686 k-points, light settings) to 29 s (8 atoms, 350 k-points, spin-polarised, light settings) on 4 vCPUs (AMD EPYC), summing to 4.5 min.", "r²SCAN single point, 5 runs (spin-polarised): from 14 s (16 atoms, 180 k-points, light settings) to 71 s (16 atoms, 864 k-points) on 16 vCPUs (AMD EPYC), summing to 3.3 min.", "r²SCAN relaxation, 9 runs (spin-polarised): from 9 s (4 atoms, 640 k-points, 5 steps) to 63 s (8 atoms, 1,728 k-points, 5 steps) on 16 vCPUs (AMD EPYC), summing to 3.6 min.", "r²SCAN single point with band energies (16 atoms, 864 k-points, bands at 164 k-points, spin-polarised): 84 s on 16 vCPUs (AMD EPYC).", "r²SCAN single point with density of states (16 atoms, 72 k-points, 576-point k-mesh for the density of states, spin-polarised): 30 s on 16 vCPUs (AMD EPYC).", "r²SCAN+SOC single point with density of states (16 atoms, 72 k-points, 576-point k-mesh for the density of states): 79 s on 16 vCPUs (AMD EPYC).", "Together these used 3.0 vCPU-hours."]}}